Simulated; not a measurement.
{"formula": "Co4Pd3", "space_group": "I4/mmm", "property": "plasma frequency and Fermi velocity", "method": {"name": "r²SCAN", "program": "The DFT code and BoltzTraP2 26.3.1", "known_error": "In our tests on 28 metals, its plasma frequencies missed the measured ones by 13% in the median and were mostly too high, most of all in the magnets Fe and FeSn, at 1.7 and 2.6 times the measured."}, "notes": ["BoltzTraP2 interpolated the bands from 513 irreducible k-points. The sums over the Fermi surface are at 300 K, without spin–orbit coupling. The plasma frequency is Drude's, unscreened. All electrons are taken to have one mean free path λ, which isn't calculated. Correlations that make electrons heavier are left out.", "These are the figures of the magnetic order that is given, and can change much with that order.", "The remaining notes are on the crystal's structure and ground state.", "r²SCAN puts the magnetic metals Cr, Fe and Co too low in energy beside many of their compounds, so one that has been made can seem unstable, most of all where that element is among its competing phases.", "r²SCAN can give a metal moments that are too large, or that the real one lacks, and can choose the wrong order."], "structure": {"cell": {"a": 2.642, "c": 25.436}, "sites": [["Co", "4e", 0, 0, 0.1357], ["Co", "4e", 0, 0, 0.4261], ["Pd", "2a", 0, 0, 0], ["Pd", "4e", 0, 0, 0.2918]], "relaxed_in": "r²SCAN", "starting_structure": "a calculated one from the Alexandria database"}, "values": {"plasma_frequency_eV": 6.45, "rms_fermi_velocity_1e5_m_per_s": 5.11, "resistivity_times_mean_free_path_1e-16_ohm_m2": 7.56, "lowest_plasma_frequency_eV": 5.54, "highest_plasma_frequency_eV": 6.86, "resistivity_times_mean_free_path_along_best_axis_1e-16_ohm_m2": 6.28, "resistivity_times_mean_free_path_along_worst_axis_1e-16_ohm_m2": 12.7, "spin_polarisation_of_current_percent": 39}, "ground_state": {"method": "r²SCAN", "program": "dft", "energy_above_hull_meV_per_atom": 46, "magnetic_order": "ferromagnetic"}, "notes_on_the_results": {"notes": ["The plasma frequency is 6.86 eV in the ab plane and 5.54 along c, with a root mean square of 6.45.", "The resistivity times λ is 6.28 × 10⁻¹⁶ Ω m² in the ab plane and 12.7 along c, with a harmonic mean of 7.56.", "The mean plasma frequency is 5.38 eV for the majority spin and 3.56 eV for the minority spin, which add in squares. In these sums the two spins have 0.15 and 0.63 states per eV and atom, with root-mean-square velocities of 9.83 and 3.12 × 10⁵ m/s. With one relaxation time, the current's spin polarisation is 39%, in favour of the majority spin."]}, "run_times": {"this_property": ["r²SCAN single point with band energies, 6 runs (7 atoms, 968 k-points, spin-polarised): from 14 s (bands at 245 k-points) to 21 s (bands at 320 k-points) on 16 vCPUs (AMD EPYC), summing to 1.7 min.", "BoltzTraP2, band interpolation and Boltzmann transport, 3 runs (7 atoms, 23 bands): from 40 s (96 irreducible k-points) to 46 s (513 irreducible k-points) on 4 vCPUs (Intel Xeon), summing to 2.1 min.", "Together these used 35 vCPU-minutes."]}}